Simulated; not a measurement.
{"formula": "Li2B2S7", "space_group": "C2/c", "property": "refractive index and optical absorption", "method": {"name": "r²SCAN by independent particles, moved to HSE06's gap, without excitons, local fields, phonons or spin–orbit coupling", "program": "dft", "known_error": "In our tests on 54 crystals with direct gaps over 1.2 eV, it missed the refractive index measured below the gap by 3% on average, while Abbe numbers were about a quarter too high, and absorption near the edge was often only half the measured."}, "notes": ["The onsets share the error of HSE06's gap. In our tests on 150 semiconductors to which it gave 1 to 4 eV, HSE06 missed the measured gap by 0.3 eV on average, and was up to about 1 eV too narrow in ionic ones.", "The remaining notes are on the crystal's structure and ground state.", "The gap in r²SCAN is typically 20 to 30% too narrow, by our tests."], "values": {"refractive_index_at_long_wavelengths": 2.19, "electronic_permittivity": 4.78, "refractive_index_at_589_nm": 2.27, "refractive_index_at_589_nm_by_polarisation": {"at 15° from c": 2.16, "along b": 2.17, "at 46° from a": 2.48}, "birefringence_at_long_wavelengths": 0.274, "birefringence_at_589_nm": 0.318, "abbe_number": 18, "onset_of_direct_absorption_at_1_per_μm_eV": 3.45, "onset_above_band_gap_eV": 0.22, "onset_of_direct_absorption_at_10_per_μm_eV": 3.93, "direct_absorption_at_589_nm_per_μm": 0, "efficiency_of_an_ideal_solar_cell_0.5_μm_thick_by_direct_absorption_percent": 1.4}, "structure": {"cell": {"a": 13.442, "b": 6.164, "c": 11.885, "beta": 121}, "sites": [["Li", "8f", 0.1239, 0.2317, 0.1197], ["B", "8f", 0.1193, 0.1872, 0.3579], ["S", "4e", 0, 0.9852, 0.25], ["S", "8f", 0.087, 0.4675, 0.2805], ["S", "8f", 0.1189, 0.1742, 0.5187], ["S", "8f", 0.243, 0.4076, 0.6384]], "relaxed_in": "r²SCAN", "starting_structure": "a guess, made by putting other elements into another crystal's structure, and relaxing or resizing it with learned potentials"}, "ground_state": {"method": "r²SCAN", "program": "dft", "energy_above_hull_meV_per_atom": 55, "magnetic_order": "none"}, "notes_on_the_results": {"notes": ["Every transition is moved up by 0.80 eV, which makes the least direct gap 3.39 eV, as in HSE06. The band gap in HSE06 is 3.23 eV, and without phonons nothing is absorbed between the two.", "The transition across r²SCAN's least direct gap, at Γ, is forbidden or nearly so: its Kane energy 2|p|²/m is under 0.01 eV. The first transition at that point whose mean Kane energy is 1 eV or more lies 0.56 eV higher.", "Some polarisation reaches 1 per μm at 3.42 eV, and at 3.53 eV all of them do, a spread of 0.11 eV. The first polarisation lies at 45° from c and the last along b, 90° apart.", "Up to 10 eV, the mean ε₂, smoothed by 0.1 eV, has peaks of 2.4 at 4.6 eV, 3.2 at 5.4 eV and 8.4 at 7.7 eV."]}, "run_times": {"this_property": ["HSE06 single point with band energies (22 atoms, 24 k-points, bands at 7 k-points): 33 s on 16 vCPUs (Intel Xeon).", "r²SCAN single point with independent-particle optics (22 atoms, 48 k-points, 24-point k-mesh for the optics, 136 bands, k·p interpolation between the k-points): 46 s on 4 vCPUs (Intel Xeon).", "r²SCAN single point with independent-particle optics (22 atoms, 48 k-points, 1 k-point for the optics, 40 empty bands): 19 s on 4 vCPUs (Intel Xeon).", "Together these used 13 vCPU-minutes."]}}